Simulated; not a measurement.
{"material": "VPd₃ on Ge(111)", "family": "metallic compounds on silicon and germanium", "design": {"semiconductor": "Ge", "face": "(111)", "contact": "VPd3"}, "name": "VPd₃ on Ge(111)", "semiconductor": "Ge", "semiconductor_face": "(111)", "contact": "VPd3", "contact_structure": "relaxed from COD 2311010", "contact_space_group": "I4/mmm", "spin": "none, so any magnetic order is left out", "terminating_element": null, "segregated_element": null, "method": "Periodic cells of alternating semiconductor and contact, each with two interfaces and its own orientation of the contact, which takes the strain. The learned potential PET-MAD chose each cell's endings and arrangement. Our DFT code then relaxed all but the semiconductor's middle in r²SCAN (PAW, 480 eV). A barrier joins r²SCAN's Fermi level to the bulk's HSE06 band edges through the electrostatic potential in that middle, with spin–orbit coupling in the valence edge. It and the interface energy are means of the cell's two interfaces. The interface energy is against the bulk semiconductor and the strained contact, whose strain energy is the learned potential's, at the chemical potentials given, which are in the middle of any range that is left free, and against the pure element for any added atoms. That with no reservoir has each cell at the potentials that favour it least, of those that the two crystals allow. A relaxation has settled once its forces are under 0.12 eV/Å and the next step promises under 0.03 eV, or once they are under 0.35 eV/Å and two steps have gained under 0.03 eV.", "check_against_measurements": {"summary": "This method failed its comparison with measurements on such contacts. Against published barriers of 12 compound contacts on Si and Ge, half of them sputtered nitrides and most with one reading, it was 0.30 eV off (root mean square). The difference between two contacts was 0.36 eV off, which is worse than the 0.26 eV of predicting none, and had the right sign in only 7 of 18 pairs that differ by 0.2 eV or more. Three of the nitrides, including the worst miss, had an amorphous layer at the interface, which the calculation lacks, but it fails without them too. SiGe and interface energies are unchecked. So these values are this method's, and aren't known to be a real contact's.", "properties": {}}, "known_limit": "In the comparison with measurements, six of the seven contacts on Ge whose electron barriers were calculated under 0.35 eV measure 0.49 to 0.60 eV. So a low calculated electron barrier on Ge, or a high one for holes, is probably not a real contact's.", "notes": ["every interface is clean and at 0 K; the search lets the outer 3 to 4 Å of each crystal mix, which for a reactive metal can take up most or all of the contact, as that may be only 11 Å thick", "the search is short and can miss the lowest arrangement, and the barriers have no image lowering or band bending", "the k-mesh is shifted to leave out the zone's centre, so states at a band's very edge aren't sampled; a negative barrier means that the Fermi level lies in the band, and its size is rough", "VASP supplied the band edges' small steps from the k-mesh to the true extrema, and the spin–orbit shift"], "caution": "Some of these results are doubtful; see the notes after them.", "electron_barrier_eV": 0.67, "hole_barrier_eV": -0.02, "hse06_band_gap_eV": 0.65, "interface_energy_J_per_m2": -0.27, "interface_energy_with_no_reservoir_J_per_m2": -0.01, "values_are": "means over the cells", "cells_without_a_result": 0, "barrier_standard_error_eV": 0.07, "barrier_standard_error_is": "from the 0.14 eV by which such a contact's cells usually scatter", "chemical_potentials_against_the_elements_eV": {"Ge": 0.0, "V": -0.49, "Pd": -0.16}, "cells": [{"contact_face": "(101)", "contact_strains_percent": [2.0, -3.9], "area_angstrom2": 97.6, "formula": "Ge102Pd75V18", "electron_barrier_eV": 0.6, "hole_barrier_eV": 0.06, "interface_energy_J_per_m2": -0.29, "rough_electron_barriers_at_the_semiconductors_upper_and_lower_faces_from_the_field_in_its_middle_eV": [0.51, 0.68], "depth_of_the_deepest_atom_whose_bonding_differs_from_the_bulks_angstrom": 4.1, "k_mesh": [4, 2, 1], "largest_force_eV_per_angstrom": 0.079, "relaxation_settled": true, "thickest_mixed_layer_angstrom": 4.2, "contact_atoms": 93, "contact_atoms_over_3.6_angstrom_from_the_semiconductors": 31, "structure_from_the_learned_potential": {"lattice_angstrom": [[0.0, 6.951, 0.0], [-14.047, -3.476, 0.0], [1.654, 0.292, 36.573]], "species": ["V", "V", "V", "V", "V", "V", "Ge", "Pd", "Pd", "Pd", "Pd", "Pd", "Ge", "Ge", "Ge", "Ge", "Pd", "Pd", "Pd", "Pd", "Pd", "Ge", "Pd", "Pd", "Ge", "Pd", "Ge", "Ge", "Pd", "Pd", "Pd", "Ge", "Ge", "Ge", "Pd", "Pd", "Pd", "Ge", "Ge", "Ge", "Ge", "Ge", "Ge", "Ge", "Ge", "Ge", "Ge", "Ge", "Ge", "Ge", "Ge", "Ge", "Ge", "Ge", "Ge", "Ge", "Ge", "Ge", "Ge", "Ge", "Ge", "Ge", "Ge", "Ge", "Ge", "Ge", "Ge", "Ge", "Ge", "Ge", "Ge", "Ge", "Ge", "Ge", "Ge", "Ge", "Ge", "Ge", "Ge", "Ge", "Ge", "Ge", "Ge", "Ge", "Ge", "Ge", "Ge", "Ge", "Ge", "Ge", "Ge", "Ge", "Ge", "Ge", "Ge", "Ge", "Ge", "Ge", "Ge", "Ge", "Ge", "Ge", "Ge", "Ge", "Ge", "Ge", "Ge", "Ge", "Ge", "Ge", "Ge", "Ge", "Ge", "Ge", "Ge", "Ge", "Ge", "Ge", "Ge", "Ge", "Ge", "Pd", "Pd", "Pd", "Pd", "Pd", "Pd", "Pd", "Pd", "Ge", "Pd", "Ge", "Ge", "Ge", "Ge", "Pd", "Pd", "Pd", "Pd", "Pd", "Pd", "Pd", "Pd", "Pd", "Pd", "Pd", "Ge", "V", "V", "V", "V", "V", "V", "Pd", "Pd", "Pd", "Pd", "Pd", "Pd", "Pd", "Pd", "Pd", "Pd", "Pd", "Pd", "Pd", "Pd", "Pd", "Pd", "Pd", "Pd", "V", "V", "V", "V", "V", "V", "Pd", "Pd", "Pd", "Pd", "Pd", "Pd", "Pd", "Pd", "Pd", "Pd", "Pd", "Pd", "Pd", "Pd", "Pd", "Pd", "Pd", "Pd"], "cartesian_positions_angstrom": [[-7.574, 3.371, -15.514], [-0.478, 4.932, -15.58], [-12.182, -2.476, -15.469], [-2.851, 1.979, -15.4], [-9.805, 0.386, -15.326], [-5.211, -0.897, -15.355], [-5.392, 1.715, -14.577], [-0.76, 0.322, -14.512], [-7.83, -1.157, -14.326], [-2.964, 4.431, -14.298], [-12.465, 0.049, -14.257], [-10.009, 2.934, -14.212], [-12.551, 2.597, -13.859], [-3.348, -0.013, -13.819], [-0.892, 2.899, -13.881], [-10.826, -1.716, -13.392], [-5.715, 4.07, -13.567], [-7.678, 1.652, -13.553], [-5.747, -0.161, -12.705], [-0.424, 5.086, -12.705], [-9.964, 0.417, -12.649], [-8.052, 3.964, -12.678], [-13.29, -2.124, -12.542], [-2.214, 1.6, -12.142], [-3.855, 3.531, -11.982], [-2.789, 5.792, -11.623], [-11.437, 2.25, -11.543], [-7.765, 0.398, -11.254], [-10.958, 4.638, -10.948], [-12.535, 0.108, -11.184], [-6.126, 2.409, -11.141], [-0.6, 6.944, -11.0], [-4.302, 0.702, -10.884], [-1.047, 3.466, -10.888], [-9.067, 2.51, -10.926], [-5.242, 5.039, -10.567], [-8.07, 5.067, -10.484], [-9.968, 3.498, -8.736], [-12.049, -0.002, -8.809], [-6.061, 3.418, -8.79], [-8.03, -0.025, -8.607], [-14.056, 3.457, -8.591], [-1.915, 3.505, -8.558], [-4.035, 0.005, -8.535], [-10.068, 1.159, -7.858], [-4.032, 4.579, -7.866], [-12.014, -2.296, -7.877], [-7.992, 4.589, -7.774], [-6.042, 1.159, -7.767], [-1.989, 1.171, -7.766], [-13.968, 1.151, -7.746], [-8.027, 4.634, -5.325], [-4.013, 4.634, -5.325], [-6.02, 1.158, -5.325], [0.0, 4.634, -5.325], [-2.007, 1.158, -5.325], [-10.033, 1.158, -5.325], [-12.04, -2.317, -5.325], [-6.02, -1.158, -4.506], [-2.007, 5.793, -4.506], [-4.013, 2.317, -4.506], [-12.04, 2.317, -4.506], [0.0, 2.317, -4.506], [-8.027, 2.317, -4.506], [-10.033, -1.158, -4.506], [-6.02, -1.158, -2.048], [-2.007, 5.793, -2.048], [-4.013, 2.317, -2.048], [-12.04, 2.317, -2.048], [0.0, 2.317, -2.048], [-8.027, 2.317, -2.048], [-10.033, -1.158, -2.048], [-4.013, 0.0, -1.229], [0.0, 6.951, -1.229], [-2.007, 3.476, -1.229], [-10.033, 3.476, -1.229], [-12.04, 0.0, -1.229], [-6.02, 3.476, -1.229], [-8.027, 0.0, -1.229], [-4.013, 0.0, 1.229], [0.0, 6.951, 1.229], [-2.007, 3.476, 1.229], [-10.033, 3.476, 1.229], [-12.04, 0.0, 1.229], [-6.02, 3.476, 1.229], [-8.027, 0.0, 1.229], [-2.007, 1.158, 2.048], [-12.04, -2.317, 2.048], [0.0, 4.634, 2.048], [-8.027, 4.634, 2.048], [-10.033, 1.158, 2.048], [-4.013, 4.634, 2.048], [-6.02, 1.158, 2.048], [-2.007, 1.158, 4.506], [-12.04, -2.317, 4.506], [0.0, 4.634, 4.506], [-8.027, 4.634, 4.506], [-10.033, 1.158, 4.506], [-4.013, 4.634, 4.506], [-6.02, 1.158, 4.506], [0.0, 2.317, 5.325], [-10.033, -1.158, 5.325], [-12.04, 2.317, 5.325], [-6.02, -1.158, 5.325], [-8.027, 2.317, 5.325], [-2.007, 5.793, 5.325], [-4.013, 2.317, 5.325], [-13.927, -1.251, 7.729], [-1.998, 5.757, 7.818], [-11.867, 2.297, 7.777], [-4.11, 2.268, 7.823], [-6.128, -1.102, 7.842], [-8.214, 2.247, 7.868], [-9.952, -1.259, 7.909], [-11.977, -0.014, 8.481], [-1.971, 3.369, 8.459], [-13.927, 3.329, 8.532], [-6.135, 3.507, 8.636], [-4.022, -0.049, 8.765], [-8.105, 0.044, 9.013], [-10.099, 3.467, 9.083], [-3.98, 4.359, 9.705], [-0.991, 1.516, 9.983], [-1.022, 4.324, 10.616], [-10.982, -0.283, 10.63], [-5.845, -0.701, 10.529], [-3.799, 1.533, 10.663], [-7.702, 2.77, 10.433], [-12.458, 3.845, 10.584], [-13.183, -0.802, 11.407], [-10.306, 2.324, 11.432], [-7.756, 4.872, 11.678], [-0.749, -0.322, 11.721], [-3.09, 3.762, 11.894], [-6.037, 1.339, 11.838], [-8.374, 0.256, 11.661], [-3.408, -0.703, 12.322], [-5.589, 3.728, 12.218], [-12.793, 1.504, 12.417], [-10.188, -2.129, 12.488], [-1.281, 2.102, 12.594], [-13.005, -2.678, 13.282], [-3.885, 1.909, 13.432], [-8.254, 2.972, 13.259], [-6.156, -0.776, 13.364], [-1.357, 4.815, 13.426], [-10.582, 0.296, 13.249], [-10.901, 2.782, 14.09], [-3.983, 4.458, 14.354], [-1.688, 0.312, 14.356], [-8.559, -1.445, 14.344], [-6.284, 1.582, 14.436], [-13.384, -0.242, 14.316], [-11.181, -1.73, 15.014], [-8.837, 1.03, 14.966], [-13.5, 2.264, 15.057], [-4.168, -0.092, 15.113], [-1.877, 2.819, 15.141], [-6.485, 4.04, 15.046], [-13.775, -2.199, 15.925], [-11.408, 0.757, 15.869], [-2.061, 5.317, 16.012], [-6.758, -0.407, 16.014], [-4.437, 2.444, 16.032], [-9.102, 3.583, 15.863], [-11.654, 3.253, 16.821], [-9.35, -0.822, 16.854], [-14.002, 0.313, 16.848], [-4.695, 4.974, 16.902], [-2.331, 0.881, 16.882], [-7.062, 2.128, 16.918], [-9.581, 1.637, 17.693], [-7.235, 4.574, 17.773], [-11.882, -1.257, 17.651], [-2.542, 3.358, 17.756], [-14.233, 2.769, 17.715], [-4.885, 0.512, 17.742], [-9.749, 4.126, 18.566], [-7.463, 0.099, 18.622], [-12.103, 1.2, 18.531], [-2.784, 5.823, 18.595], [-0.426, 1.761, 18.567], [-5.128, 2.989, 18.63], [-12.374, 3.716, 19.426], [-10.028, -0.268, 19.502], [-0.681, 4.259, 19.493], [-5.381, 5.533, 19.52], [-3.046, 1.399, 19.486], [-7.703, 2.614, 19.593], [-10.251, 2.211, 20.379], [-7.981, -1.797, 20.468], [-12.585, -0.752, 20.33], [-3.25, 3.929, 20.415], [-0.94, -0.207, 20.322], [-5.603, 1.079, 20.444]]}, "structure_relaxed_in_r2scan": {"lattice_angstrom": [[0.0, 6.951, 0.0], [-14.047, -3.476, 0.0], [1.608, 0.318, 36.533]], "species": ["V", "V", "V", "V", "V", "V", "Ge", "Pd", "Pd", "Pd", "Pd", "Pd", "Ge", "Ge", "Ge", "Ge", "Pd", "Pd", "Pd", "Pd", "Pd", "Ge", "Pd", "Pd", "Ge", "Pd", "Ge", "Ge", "Pd", "Pd", "Pd", "Ge", "Ge", "Ge", "Pd", "Pd", "Pd", "Ge", "Ge", "Ge", "Ge", "Ge", "Ge", "Ge", "Ge", "Ge", "Ge", "Ge", "Ge", "Ge", "Ge", "Ge", "Ge", "Ge", "Ge", "Ge", "Ge", "Ge", "Ge", "Ge", "Ge", "Ge", "Ge", "Ge", "Ge", "Ge", "Ge", "Ge", "Ge", "Ge", "Ge", "Ge", "Ge", "Ge", "Ge", "Ge", "Ge", "Ge", "Ge", "Ge", "Ge", "Ge", "Ge", "Ge", "Ge", "Ge", "Ge", "Ge", "Ge", "Ge", "Ge", "Ge", "Ge", "Ge", "Ge", "Ge", "Ge", "Ge", "Ge", "Ge", "Ge", "Ge", "Ge", "Ge", "Ge", "Ge", "Ge", "Ge", "Ge", "Ge", "Ge", "Ge", "Ge", "Ge", "Ge", "Ge", "Ge", "Ge", "Ge", "Ge", "Ge", "Pd", "Pd", "Pd", "Pd", "Pd", "Pd", "Pd", "Pd", "Ge", "Pd", "Ge", "Ge", "Ge", "Ge", "Pd", "Pd", "Pd", "Pd", "Pd", "Pd", "Pd", "Pd", "Pd", "Pd", "Pd", "Ge", "V", "V", "V", "V", "V", "V", "Pd", "Pd", "Pd", "Pd", "Pd", "Pd", "Pd", "Pd", "Pd", "Pd", "Pd", "Pd", "Pd", "Pd", "Pd", "Pd", "Pd", "Pd", "V", "V", "V", "V", "V", "V", "Pd", "Pd", "Pd", "Pd", "Pd", "Pd", "Pd", "Pd", "Pd", "Pd", "Pd", "Pd", "Pd", "Pd", "Pd", "Pd", "Pd", "Pd"], "cartesian_positions_angstrom": [[-7.554, 3.357, -15.428], [-0.454, 4.943, -15.54], [-12.178, -2.464, -15.464], [-2.784, 2.042, -15.398], [-9.788, 0.39, -15.287], [-5.206, -0.919, -15.355], [-5.432, 1.718, -14.567], [-0.778, 0.361, -14.465], [-7.829, -1.188, -14.288], [-2.931, 4.478, -14.315], [-12.425, 0.04, -14.215], [-10.03, 2.956, -14.198], [-12.591, 2.602, -13.907], [-3.376, 0.061, -13.817], [-0.875, 2.93, -13.866], [-10.772, -1.698, -13.447], [-5.655, 4.096, -13.522], [-7.753, 1.617, -13.533], [-5.745, -0.116, -12.724], [-0.415, 5.1, -12.661], [-9.995, 0.393, -12.546], [-7.977, 3.957, -12.629], [-13.224, -2.173, -12.521], [-2.168, 1.599, -12.133], [-3.805, 3.523, -11.938], [-2.805, 5.823, -11.622], [-11.467, 2.272, -11.549], [-7.777, 0.366, -11.242], [-10.936, 4.649, -10.961], [-12.562, 0.108, -11.164], [-6.163, 2.389, -11.145], [-0.584, 6.965, -10.975], [-4.289, 0.737, -10.892], [-1.09, 3.512, -10.861], [-9.095, 2.514, -10.931], [-5.276, 5.012, -10.608], [-8.089, 5.043, -10.41], [-9.989, 3.5, -8.74], [-12.073, 0.0, -8.795], [-6.05, 3.399, -8.79], [-8.036, -0.027, -8.603], [-14.065, 3.459, -8.569], [-1.927, 3.507, -8.534], [-4.035, -0.003, -8.549], [-10.078, 1.152, -7.871], [-4.039, 4.571, -7.863], [-12.03, -2.294, -7.872], [-7.989, 4.558, -7.772], [-6.042, 1.143, -7.765], [-1.999, 1.168, -7.765], [-13.977, 1.153, -7.738], [-8.027, 4.634, -5.325], [-4.013, 4.634, -5.325], [-6.02, 1.158, -5.325], [0.0, 4.634, -5.325], [-2.007, 1.158, -5.325], [-10.033, 1.158, -5.325], [-12.04, -2.317, -5.325], [-6.02, -1.158, -4.506], [-2.007, 5.793, -4.506], [-4.013, 2.317, -4.506], [-12.04, 2.317, -4.506], [0.0, 2.317, -4.506], [-8.027, 2.317, -4.506], [-10.033, -1.158, -4.506], [-6.02, -1.158, -2.048], [-2.007, 5.793, -2.048], [-4.013, 2.317, -2.048], [-12.04, 2.317, -2.048], [0.0, 2.317, -2.048], [-8.027, 2.317, -2.048], [-10.033, -1.158, -2.048], [-4.013, 0.0, -1.229], [0.0, 6.951, -1.229], [-2.007, 3.476, -1.229], [-10.033, 3.476, -1.229], [-12.04, 0.0, -1.229], [-6.02, 3.476, -1.229], [-8.027, 0.0, -1.229], [-4.013, 0.0, 1.229], [0.0, 6.951, 1.229], [-2.007, 3.476, 1.229], [-10.033, 3.476, 1.229], [-12.04, 0.0, 1.229], [-6.02, 3.476, 1.229], [-8.027, 0.0, 1.229], [-2.007, 1.158, 2.048], [-12.04, -2.317, 2.048], [0.0, 4.634, 2.048], [-8.027, 4.634, 2.048], [-10.033, 1.158, 2.048], [-4.013, 4.634, 2.048], [-6.02, 1.158, 2.048], [-2.007, 1.158, 4.506], [-12.04, -2.317, 4.506], [0.0, 4.634, 4.506], [-8.027, 4.634, 4.506], [-10.033, 1.158, 4.506], [-4.013, 4.634, 4.506], [-6.02, 1.158, 4.506], [0.0, 2.317, 5.325], [-10.033, -1.158, 5.325], [-12.04, 2.317, 5.325], [-6.02, -1.158, 5.325], [-8.027, 2.317, 5.325], [-2.007, 5.793, 5.325], [-4.013, 2.317, 5.325], [-13.928, -1.267, 7.738], [-1.965, 5.775, 7.813], [-11.865, 2.256, 7.767], [-4.077, 2.243, 7.829], [-6.128, -1.111, 7.831], [-8.208, 2.231, 7.855], [-9.958, -1.309, 7.9], [-11.974, -0.053, 8.494], [-1.958, 3.39, 8.477], [-13.9, 3.312, 8.528], [-6.133, 3.481, 8.553], [-4.011, -0.085, 8.751], [-8.096, 0.01, 8.958], [-10.106, 3.416, 9.06], [-4.027, 4.288, 9.729], [-1.04, 1.476, 9.96], [-1.02, 4.322, 10.652], [-10.995, -0.264, 10.66], [-5.833, -0.715, 10.509], [-3.809, 1.502, 10.667], [-7.668, 2.762, 10.412], [-12.505, 3.833, 10.614], [-13.191, -0.803, 11.412], [-10.299, 2.329, 11.416], [-7.738, 4.85, 11.682], [-0.727, -0.32, 11.76], [-3.102, 3.766, 11.906], [-6.046, 1.317, 11.844], [-8.366, 0.222, 11.561], [-3.395, -0.696, 12.348], [-5.58, 3.696, 12.229], [-12.76, 1.496, 12.441], [-10.191, -2.136, 12.47], [-1.276, 2.101, 12.572], [-13.006, -2.679, 13.304], [-3.858, 1.906, 13.428], [-8.257, 2.974, 13.253], [-6.148, -0.808, 13.354], [-1.344, 4.794, 13.422], [-10.538, 0.295, 13.228], [-10.892, 2.782, 14.1], [-3.983, 4.447, 14.342], [-1.666, 0.304, 14.328], [-8.542, -1.422, 14.292], [-6.3, 1.568, 14.373], [-13.369, -0.25, 14.275], [-11.17, -1.732, 14.989], [-8.832, 1.04, 14.958], [-13.504, 2.271, 15.055], [-4.162, -0.1, 15.102], [-1.858, 2.8, 15.136], [-6.495, 4.035, 15.059], [-13.764, -2.195, 15.949], [-11.39, 0.762, 15.863], [-2.063, 5.308, 16.014], [-6.748, -0.402, 16.008], [-4.444, 2.423, 16.029], [-9.105, 3.586, 15.86], [-11.658, 3.266, 16.801], [-9.342, -0.827, 16.83], [-13.996, 0.317, 16.82], [-4.698, 4.962, 16.889], [-2.335, 0.869, 16.871], [-7.065, 2.124, 16.905], [-9.576, 1.654, 17.686], [-7.245, 4.579, 17.746], [-11.886, -1.233, 17.648], [-2.554, 3.358, 17.737], [-14.223, 2.793, 17.69], [-4.899, 0.508, 17.738], [-9.761, 4.136, 18.558], [-7.474, 0.116, 18.62], [-12.114, 1.234, 18.517], [-2.81, 5.823, 18.596], [-0.447, 1.785, 18.565], [-5.152, 3.001, 18.643], [-12.404, 3.744, 19.4], [-10.048, -0.255, 19.45], [-0.705, 4.304, 19.425], [-5.409, 5.543, 19.494], [-3.072, 1.417, 19.468], [-7.722, 2.63, 19.577], [-10.267, 2.213, 20.356], [-8.007, -1.78, 20.441], [-12.614, -0.714, 20.3], [-3.264, 3.937, 20.428], [-0.983, -0.162, 20.322], [-5.643, 1.078, 20.444]]}}, {"contact_face": "(101)", "contact_strains_percent": [2.0, -3.9], "area_angstrom2": 97.6, "formula": "Ge101Pd76V18", "electron_barrier_eV": 0.63, "hole_barrier_eV": 0.02, "interface_energy_J_per_m2": -0.24, "rough_electron_barriers_at_the_semiconductors_upper_and_lower_faces_from_the_field_in_its_middle_eV": [0.55, 0.71], "depth_of_the_deepest_atom_whose_bonding_differs_from_the_bulks_angstrom": 4.1, "k_mesh": [4, 2, 1], "largest_force_eV_per_angstrom": 0.078, "relaxation_settled": true, "thickest_mixed_layer_angstrom": 3.6, "contact_atoms": 94, "contact_atoms_over_3.6_angstrom_from_the_semiconductors": 39, "structure_from_the_learned_potential": {"lattice_angstrom": [[0.0, 6.951, 0.0], [-14.047, -3.476, 0.0], [0.517, -1.067, 36.706]], "species": ["V", "V", "V", "V", "V", "V", "Pd", "Pd", "Pd", "Pd", "Pd", "Pd", "Ge", "Pd", "Pd", "Pd", "Ge", "Pd", "Pd", "Ge", "Ge", "Ge", "Ge", "Ge", "Ge", "Ge", "Pd", "Pd", "Pd", "Ge", "Pd", "Ge", "Pd", "Pd", "Pd", "Pd", "Pd", "Ge", "Ge", "Ge", "Ge", "Ge", "Ge", "Ge", "Ge", "Ge", "Ge", "Ge", "Ge", "Ge", "Ge", "Ge", "Ge", "Ge", "Ge", "Ge", "Ge", "Ge", "Ge", "Ge", "Ge", "Ge", "Ge", "Ge", "Ge", "Ge", "Ge", "Ge", "Ge", "Ge", "Ge", "Ge", "Ge", "Ge", "Ge", "Ge", "Ge", "Ge", "Ge", "Ge", "Ge", "Ge", "Ge", "Ge", "Ge", "Ge", "Ge", "Ge", "Ge", "Ge", "Ge", "Ge", "Ge", "Ge", "Ge", "Ge", "Ge", "Ge", "Ge", "Ge", "Ge", "Ge", "Ge", "Ge", "Ge", "Ge", "Ge", "Ge", "Ge", "Ge", "Ge", "Ge", "Ge", "Ge", "Ge", "Ge", "Ge", "Ge", "Ge", "Ge", "Pd", "Ge", "Pd", "Pd", "Pd", "Pd", "Ge", "Ge", "Pd", "Ge", "Pd", "Pd", "Pd", "Ge", "Ge", "Pd", "Pd", "Pd", "Pd", "Pd", "Ge", "Pd", "Pd", "Pd", "Pd", "Pd", "Pd", "V", "V", "V", "V", "V", "V", "Pd", "Pd", "Pd", "Pd", "Pd", "Pd", "Pd", "Pd", "Pd", "Pd", "Pd", "Pd", "Pd", "Pd", "Pd", "Pd", "Pd", "Pd", "V", "V", "V", "V", "V", "V", "Pd", "Pd", "Pd", "Pd", "Pd", "Pd", "Pd", "Pd", "Pd", "Pd", "Pd", "Pd", "Pd", "Pd", "Pd", "Pd", "Pd", "Pd"], "cartesian_positions_angstrom": [[-10.692, 2.713, -15.557], [-13.087, -0.201, -15.474], [-8.293, -1.184, -15.502], [-6.0, 1.702, -15.514], [-1.316, 0.552, -15.451], [-3.714, 4.567, -15.483], [-5.699, -0.796, -14.59], [-3.346, 2.0, -14.467], [-1.153, 5.081, -14.442], [-10.457, 0.292, -14.408], [-12.743, -2.672, -14.233], [-8.175, 3.31, -14.283], [-10.164, -2.169, -13.897], [-7.705, 0.753, -13.601], [-5.378, 3.583, -13.548], [-0.698, 2.5, -13.417], [-12.88, 1.094, -13.36], [-3.311, -0.603, -13.203], [-10.861, 2.549, -12.953], [-5.206, 1.125, -12.973], [-2.851, 3.885, -12.937], [-7.358, -1.678, -12.954], [-0.892, 0.055, -12.817], [-10.283, -0.228, -11.928], [-8.019, 2.287, -11.557], [-12.004, -2.582, -11.604], [-13.393, 2.447, -11.178], [-9.478, 4.273, -11.177], [-12.821, -0.296, -11.167], [-4.601, -0.811, -10.995], [-8.004, -0.142, -10.967], [-1.292, 2.6, -10.926], [-6.405, 4.282, -10.94], [-2.046, 0.187, -10.625], [-3.604, 3.767, -10.61], [-5.681, 1.512, -10.604], [-10.582, 1.629, -10.347], [-14.016, 3.432, -8.866], [-12.087, 0.064, -8.764], [-10.011, 3.59, -8.747], [-5.96, 3.465, -8.656], [-3.978, 0.018, -8.617], [-1.955, 3.486, -8.579], [-8.013, -0.012, -8.554], [-12.05, -2.27, -7.868], [-1.918, 1.146, -7.827], [-7.98, 4.611, -7.796], [-10.016, 1.206, -7.815], [-14.016, 1.22, -7.795], [-3.994, 4.638, -7.782], [-6.005, 1.162, -7.786], [-8.027, 4.634, -5.325], [-4.013, 4.634, -5.325], [-6.02, 1.158, -5.325], [0.0, 4.634, -5.325], [-2.007, 1.158, -5.325], [-10.033, 1.158, -5.325], [-12.04, -2.317, -5.325], [-6.02, -1.158, -4.506], [-2.007, 5.793, -4.506], [-4.013, 2.317, -4.506], [-12.04, 2.317, -4.506], [0.0, 2.317, -4.506], [-8.027, 2.317, -4.506], [-10.033, -1.158, -4.506], [-6.02, -1.158, -2.048], [-2.007, 5.793, -2.048], [-4.013, 2.317, -2.048], [-12.04, 2.317, -2.048], [0.0, 2.317, -2.048], [-8.027, 2.317, -2.048], [-10.033, -1.158, -2.048], [-4.013, 0.0, -1.229], [0.0, 6.951, -1.229], [-2.007, 3.476, -1.229], [-10.033, 3.476, -1.229], [-12.04, 0.0, -1.229], [-6.02, 3.476, -1.229], [-8.027, 0.0, -1.229], [-4.013, 0.0, 1.229], [0.0, 6.951, 1.229], [-2.007, 3.476, 1.229], [-10.033, 3.476, 1.229], [-12.04, 0.0, 1.229], [-6.02, 3.476, 1.229], [-8.027, 0.0, 1.229], [-2.007, 1.158, 2.048], [-12.04, -2.317, 2.048], [0.0, 4.634, 2.048], [-8.027, 4.634, 2.048], [-10.033, 1.158, 2.048], [-4.013, 4.634, 2.048], [-6.02, 1.158, 2.048], [-2.007, 1.158, 4.506], [-12.04, -2.317, 4.506], [0.0, 4.634, 4.506], [-8.027, 4.634, 4.506], [-10.033, 1.158, 4.506], [-4.013, 4.634, 4.506], [-6.02, 1.158, 4.506], [0.0, 2.317, 5.325], [-10.033, -1.158, 5.325], [-12.04, 2.317, 5.325], [-6.02, -1.158, 5.325], [-8.027, 2.317, 5.325], [-2.007, 5.793, 5.325], [-4.013, 2.317, 5.325], [-10.049, -1.248, 7.754], [-8.22, 2.287, 7.784], [-6.133, -1.226, 7.797], [-1.931, 5.718, 7.815], [-11.936, 2.248, 7.793], [-13.987, -1.287, 7.807], [-4.088, 2.197, 7.823], [-13.928, 3.344, 8.623], [-2.0, 3.381, 8.66], [-8.127, -0.005, 8.695], [-6.172, 3.295, 8.689], [-11.964, -0.028, 8.734], [-10.122, 3.52, 8.876], [-4.166, 4.829, 9.195], [-3.115, 0.239, 9.416], [-5.535, 0.582, 9.543], [0.002, 3.381, 10.271], [-2.925, 2.353, 10.751], [-13.0, -3.159, 10.791], [-10.472, -0.454, 10.897], [-5.935, -1.33, 11.12], [-5.886, 3.132, 11.113], [-8.355, 2.65, 11.171], [-8.08, 0.214, 11.165], [-10.326, 4.119, 11.353], [-3.5, -0.836, 11.627], [-12.954, 1.539, 11.83], [-0.791, 1.669, 11.829], [-10.463, 1.559, 12.408], [-7.815, 4.714, 12.514], [-12.417, -0.904, 12.5], [-5.561, 0.768, 12.583], [-0.922, 6.344, 12.639], [-3.25, 3.787, 12.702], [-0.663, 3.749, 13.36], [-2.905, 1.174, 13.394], [-12.248, 3.343, 13.472], [-7.698, 2.105, 13.478], [-5.279, 5.033, 13.504], [-9.838, -0.865, 13.487], [-9.744, 3.689, 14.315], [-7.347, -0.305, 14.331], [-2.677, 5.589, 14.414], [-5.1, 2.577, 14.396], [-0.301, 1.33, 14.465], [-12.046, 0.837, 14.473], [-9.539, 1.227, 15.177], [-4.78, 0.131, 15.172], [-7.195, 4.15, 15.174], [-2.519, 3.069, 15.215], [-11.84, -1.623, 15.188], [-0.108, 5.833, 15.206], [-6.922, 1.646, 16.081], [-2.192, 0.556, 16.058], [-4.599, 4.567, 16.117], [-13.967, -0.141, 16.06], [-9.268, -1.269, 16.111], [-11.574, 2.808, 16.073], [-9.003, 3.163, 16.989], [-4.324, 2.037, 16.98], [-6.683, -0.855, 16.948], [-1.979, 4.961, 16.987], [-11.364, 0.278, 16.988], [-13.647, -2.641, 16.999], [-11.092, -2.186, 17.802], [-6.441, 3.613, 17.798], [-8.791, 0.702, 17.831], [-4.104, -0.442, 17.814], [-13.467, 1.844, 17.853], [-1.749, 2.481, 17.842], [-10.927, 2.279, 18.686], [-6.24, 1.16, 18.685], [-8.551, -1.758, 18.71], [-3.864, 4.039, 18.701], [-13.237, -0.623, 18.714], [-1.54, 0.028, 18.686], [-8.331, 2.685, 19.65], [-3.618, 1.538, 19.613], [-5.937, -1.356, 19.547], [-1.24, 4.446, 19.6], [-10.644, -0.261, 19.619], [-13.02, -3.195, 19.641], [-10.469, 4.193, 20.475], [-5.754, 3.065, 20.491], [-8.043, 0.191, 20.526], [-3.314, 5.963, 20.468], [-12.692, 1.27, 20.577], [-1.018, 1.938, 20.519]]}, "structure_relaxed_in_r2scan": {"lattice_angstrom": [[0.0, 6.951, 0.0], [-14.047, -3.476, 0.0], [0.516, -1.089, 36.665]], "species": ["V", "V", "V", "V", "V", "V", "Pd", "Pd", "Pd", "Pd", "Pd", "Pd", "Ge", "Pd", "Pd", "Pd", "Ge", "Pd", "Pd", "Ge", "Ge", "Ge", "Ge", "Ge", "Ge", "Ge", "Pd", "Pd", "Pd", "Ge", "Pd", "Ge", "Pd", "Pd", "Pd", "Pd", "Pd", "Ge", "Ge", "Ge", "Ge", "Ge", "Ge", "Ge", "Ge", "Ge", "Ge", "Ge", "Ge", "Ge", "Ge", "Ge", "Ge", "Ge", "Ge", "Ge", "Ge", "Ge", "Ge", "Ge", "Ge", "Ge", "Ge", "Ge", "Ge", "Ge", "Ge", "Ge", "Ge", "Ge", "Ge", "Ge", "Ge", "Ge", "Ge", "Ge", "Ge", "Ge", "Ge", "Ge", "Ge", "Ge", "Ge", "Ge", "Ge", "Ge", "Ge", "Ge", "Ge", "Ge", "Ge", "Ge", "Ge", "Ge", "Ge", "Ge", "Ge", "Ge", "Ge", "Ge", "Ge", "Ge", "Ge", "Ge", "Ge", "Ge", "Ge", "Ge", "Ge", "Ge", "Ge", "Ge", "Ge", "Ge", "Ge", "Ge", "Ge", "Ge", "Ge", "Ge", "Pd", "Ge", "Pd", "Pd", "Pd", "Pd", "Ge", "Ge", "Pd", "Ge", "Pd", "Pd", "Pd", "Ge", "Ge", "Pd", "Pd", "Pd", "Pd", "Pd", "Ge", "Pd", "Pd", "Pd", "Pd", "Pd", "Pd", "V", "V", "V", "V", "V", "V", "Pd", "Pd", "Pd", "Pd", "Pd", "Pd", "Pd", "Pd", "Pd", "Pd", "Pd", "Pd", "Pd", "Pd", "Pd", "Pd", "Pd", "Pd", "V", "V", "V", "V", "V", "V", "Pd", "Pd", "Pd", "Pd", "Pd", "Pd", "Pd", "Pd", "Pd", "Pd", "Pd", "Pd", "Pd", "Pd", "Pd", "Pd", "Pd", "Pd"], "cartesian_positions_angstrom": [[-10.696, 2.716, -15.514], [-13.054, -0.205, -15.431], [-8.285, -1.161, -15.464], [-5.986, 1.709, -15.448], [-1.318, 0.549, -15.416], [-3.67, 4.562, -15.411], [-5.694, -0.792, -14.55], [-3.342, 2.014, -14.444], [-1.117, 5.101, -14.407], [-10.486, 0.278, -14.368], [-12.735, -2.692, -14.205], [-8.13, 3.321, -14.321], [-10.15, -2.201, -13.874], [-7.748, 0.749, -13.62], [-5.382, 3.59, -13.557], [-0.655, 2.553, -13.431], [-12.842, 1.163, -13.374], [-3.29, -0.599, -13.221], [-10.809, 2.533, -12.874], [-5.192, 1.129, -12.938], [-2.835, 3.882, -12.902], [-7.373, -1.671, -12.952], [-0.902, 0.133, -12.818], [-10.262, -0.235, -11.91], [-7.97, 2.292, -11.546], [-11.984, -2.573, -11.569], [-13.406, 2.464, -11.182], [-9.466, 4.242, -11.12], [-12.8, -0.272, -11.196], [-4.613, -0.765, -10.994], [-7.973, -0.13, -10.978], [-1.293, 2.66, -10.933], [-6.394, 4.297, -10.941], [-2.017, 0.173, -10.621], [-3.627, 3.759, -10.585], [-5.679, 1.566, -10.564], [-10.633, 1.563, -10.29], [-14.028, 3.416, -8.852], [-12.113, 0.018, -8.745], [-10.025, 3.55, -8.71], [-5.96, 3.471, -8.637], [-3.968, 0.008, -8.61], [-1.991, 3.459, -8.577], [-8.023, -0.016, -8.553], [-12.066, -2.307, -7.864], [-1.927, 1.126, -7.81], [-8.0, 4.598, -7.804], [-10.031, 1.148, -7.806], [-14.044, 1.191, -7.807], [-4.004, 4.632, -7.771], [-6.012, 1.156, -7.79], [-8.027, 4.634, -5.325], [-4.013, 4.634, -5.325], [-6.02, 1.158, -5.325], [0.0, 4.634, -5.325], [-2.007, 1.158, -5.325], [-10.033, 1.158, -5.325], [-12.04, -2.317, -5.325], [-6.02, -1.158, -4.506], [-2.007, 5.793, -4.506], [-4.013, 2.317, -4.506], [-12.04, 2.317, -4.506], [0.0, 2.317, -4.506], [-8.027, 2.317, -4.506], [-10.033, -1.158, -4.506], [-6.02, -1.158, -2.048], [-2.007, 5.793, -2.048], [-4.013, 2.317, -2.048], [-12.04, 2.317, -2.048], [0.0, 2.317, -2.048], [-8.027, 2.317, -2.048], [-10.033, -1.158, -2.048], [-4.013, 0.0, -1.229], [0.0, 6.951, -1.229], [-2.007, 3.476, -1.229], [-10.033, 3.476, -1.229], [-12.04, 0.0, -1.229], [-6.02, 3.476, -1.229], [-8.027, 0.0, -1.229], [-4.013, 0.0, 1.229], [0.0, 6.951, 1.229], [-2.007, 3.476, 1.229], [-10.033, 3.476, 1.229], [-12.04, 0.0, 1.229], [-6.02, 3.476, 1.229], [-8.027, 0.0, 1.229], [-2.007, 1.158, 2.048], [-12.04, -2.317, 2.048], [0.0, 4.634, 2.048], [-8.027, 4.634, 2.048], [-10.033, 1.158, 2.048], [-4.013, 4.634, 2.048], [-6.02, 1.158, 2.048], [-2.007, 1.158, 4.506], [-12.04, -2.317, 4.506], [0.0, 4.634, 4.506], [-8.027, 4.634, 4.506], [-10.033, 1.158, 4.506], [-4.013, 4.634, 4.506], [-6.02, 1.158, 4.506], [0.0, 2.317, 5.325], [-10.033, -1.158, 5.325], [-12.04, 2.317, 5.325], [-6.02, -1.158, 5.325], [-8.027, 2.317, 5.325], [-2.007, 5.793, 5.325], [-4.013, 2.317, 5.325], [-10.046, -1.255, 7.746], [-8.232, 2.298, 7.785], [-6.171, -1.258, 7.802], [-1.926, 5.709, 7.816], [-11.928, 2.244, 7.789], [-13.99, -1.303, 7.807], [-4.074, 2.145, 7.812], [-13.925, 3.336, 8.645], [-2.003, 3.363, 8.642], [-8.157, 0.016, 8.702], [-6.151, 3.273, 8.689], [-11.944, -0.021, 8.753], [-10.129, 3.533, 8.876], [-4.174, 4.801, 9.179], [-3.173, 0.227, 9.378], [-5.606, 0.554, 9.547], [0.002, 3.351, 10.233], [-2.968, 2.364, 10.744], [-13.016, -3.171, 10.823], [-10.484, -0.483, 10.902], [-5.904, -1.334, 11.156], [-5.884, 3.139, 11.144], [-8.322, 2.647, 11.187], [-8.124, 0.225, 11.19], [-10.312, 4.096, 11.347], [-3.482, -0.9, 11.616], [-12.98, 1.527, 11.813], [-0.843, 1.671, 11.811], [-10.461, 1.57, 12.417], [-7.809, 4.737, 12.508], [-12.455, -0.923, 12.479], [-5.55, 0.775, 12.544], [-0.937, 6.35, 12.644], [-3.245, 3.755, 12.722], [-0.675, 3.756, 13.374], [-2.904, 1.168, 13.378], [-12.254, 3.32, 13.47], [-7.68, 2.107, 13.466], [-5.246, 5.024, 13.524], [-9.864, -0.859, 13.454], [-9.738, 3.697, 14.29], [-7.36, -0.325, 14.309], [-2.69, 5.597, 14.387], [-5.127, 2.551, 14.383], [-0.304, 1.36, 14.431], [-12.056, 0.842, 14.422], [-9.549, 1.235, 15.152], [-4.793, 0.132, 15.157], [-7.192, 4.148, 15.163], [-2.531, 3.069, 15.21], [-11.856, -1.618, 15.164], [-0.105, 5.834, 15.205], [-6.935, 1.64, 16.07], [-2.194, 0.548, 16.044], [-4.608, 4.572, 16.142], [-13.978, -0.13, 16.085], [-9.283, -1.268, 16.084], [-11.569, 2.816, 16.073], [-8.999, 3.166, 16.974], [-4.325, 2.027, 16.969], [-6.689, -0.855, 16.936], [-1.976, 4.961, 16.977], [-11.357, 0.278, 16.964], [-13.647, -2.637, 16.972], [-11.1, -2.197, 17.794], [-6.44, 3.614, 17.79], [-8.785, 0.709, 17.815], [-4.096, -0.438, 17.814], [-13.454, 1.842, 17.828], [-1.763, 2.475, 17.834], [-10.918, 2.266, 18.683], [-6.241, 1.15, 18.684], [-8.555, -1.764, 18.701], [-3.847, 4.03, 18.705], [-13.238, -0.631, 18.711], [-1.528, 0.018, 18.685], [-8.321, 2.671, 19.626], [-3.607, 1.521, 19.588], [-5.928, -1.369, 19.518], [-1.226, 4.438, 19.576], [-10.647, -0.275, 19.593], [-13.006, -3.204, 19.615], [-10.448, 4.174, 20.468], [-5.722, 3.058, 20.469], [-8.049, 0.184, 20.502], [-3.302, 5.949, 20.47], [-12.694, 1.266, 20.551], [-1.009, 1.933, 20.507]]}}, {"contact_face": "(101)", "contact_strains_percent": [6.2, -5.1], "area_angstrom2": 83.7, "formula": "Ge91Pd64V15", "electron_barrier_eV": 0.74, "hole_barrier_eV": -0.09, "interface_energy_J_per_m2": -0.47, "k_mesh": [4, 2, 1], "largest_force_eV_per_angstrom": 0.095, "relaxation_settled": true, "thickest_mixed_layer_angstrom": 3.5, "contact_atoms": 79, "contact_atoms_over_3.6_angstrom_from_the_semiconductors": 34, "structure_from_the_learned_potential": {"lattice_angstrom": [[0.0, 6.951, 0.0], [-12.04, 0.0, 0.0], [-1.863, -1.779, 37.84]], "species": ["V", "V", "V", "V", "V", "Pd", "Pd", "Pd", "Pd", "Pd", "Ge", "Pd", "Pd", "Pd", "Pd", "Ge", "Ge", "Ge", "Pd", "Pd", "Ge", "Ge", "Pd", "Pd", "Pd", "Ge", "Ge", "Ge", "Pd", "Pd", "Ge", "Pd", "Ge", "Ge", "Ge", "Ge", "Ge", "Ge", "Ge", "Ge", "Ge", "Ge", "Ge", "Ge", "Ge", "Ge", "Ge", "Ge", "Ge", "Ge", "Ge", "Ge", "Ge", "Ge", "Ge", "Ge", "Ge", "Ge", "Ge", "Ge", "Ge", "Ge", "Ge", "Ge", "Ge", "Ge", "Ge", "Ge", "Ge", "Ge", "Ge", "Ge", "Ge", "Ge", "Ge", "Ge", "Ge", "Ge", "Ge", "Ge", "Ge", "Ge", "Ge", "Ge", "Ge", "Ge", "Ge", "Ge", "Ge", "Ge", "Ge", "Ge", "Ge", "Ge", "Ge", "Ge", "Ge", "Ge", "Ge", "Ge", "Ge", "Ge", "Ge", "Ge", "Pd", "Pd", "Pd", "Ge", "Pd", "Ge", "Pd", "Pd", "Ge", "Ge", "Ge", "Pd", "Ge", "Pd", "Ge", "Ge", "Ge", "Pd", "Pd", "Pd", "Pd", "Pd", "Pd", "Pd", "Pd", "Pd", "V", "V", "V", "V", "V", "Pd", "Pd", "Pd", "Pd", "Pd", "Pd", "Pd", "Pd", "Pd", "Pd", "Pd", "Pd", "Pd", "Pd", "Pd", "V", "V", "V", "V", "V", "Pd", "Pd", "Pd", "Pd", "Pd", "Pd", "Pd", "Pd", "Pd", "Pd", "Pd", "Pd", "Pd", "Pd", "Pd"], "cartesian_positions_angstrom": [[-2.261, 0.385, -15.749], [-4.645, 4.668, -15.626], [-11.932, 3.214, -15.624], [-9.512, 5.907, -15.596], [-6.926, 1.909, -15.583], [-12.383, 5.77, -14.549], [-9.356, 1.482, -14.479], [-2.358, 2.765, -14.482], [-4.88, 0.334, -14.432], [-7.512, 4.167, -14.434], [-7.54, -0.257, -14.123], [-5.057, 3.243, -13.583], [-10.418, 3.952, -13.719], [-12.01, 1.515, -13.465], [-3.091, 5.256, -13.62], [-2.301, 0.587, -13.295], [-10.386, -0.566, -13.219], [-0.846, 3.996, -12.855], [-7.197, 1.695, -12.503], [-6.103, 5.873, -12.248], [-4.831, 1.331, -12.03], [-9.565, 2.251, -12.05], [-13.013, 5.185, -10.569], [-9.375, 4.568, -11.069], [-2.576, 2.714, -11.173], [-4.173, 4.517, -11.48], [-0.957, 0.732, -10.953], [-6.957, 3.771, -11.102], [-11.632, 2.853, -10.888], [-10.608, 0.159, -10.94], [-8.044, -0.216, -10.917], [-3.294, -0.174, -11.034], [-12.004, 6.904, -8.566], [-7.938, 6.962, -8.496], [-2.068, 3.431, -8.769], [-3.931, -0.043, -8.657], [-10.082, 3.523, -8.822], [-6.075, 3.496, -8.69], [-5.922, 1.182, -7.814], [-12.075, 4.561, -7.818], [-1.98, 1.156, -7.764], [-9.98, 1.213, -7.84], [-4.04, 4.612, -7.807], [-8.071, 4.617, -7.774], [-6.02, 1.158, -5.325], [-8.027, 4.634, -5.325], [-2.007, 1.158, -5.325], [-4.013, 4.634, -5.325], [-10.033, 1.158, -5.325], [0.0, 4.634, -5.325], [-4.013, 2.317, -4.506], [-6.02, 5.793, -4.506], [0.0, 2.317, -4.506], [-2.007, 5.793, -4.506], [-8.027, 2.317, -4.506], [-10.033, 5.793, -4.506], [-4.013, 2.317, -2.048], [-6.02, 5.793, -2.048], [0.0, 2.317, -2.048], [-2.007, 5.793, -2.048], [-8.027, 2.317, -2.048], [-10.033, 5.793, -2.048], [-2.007, 3.476, -1.229], [-4.013, 6.951, -1.229], [-10.033, 3.476, -1.229], [0.0, 6.951, -1.229], [-6.02, 3.476, -1.229], [-8.027, 6.951, -1.229], [-2.007, 3.476, 1.229], [-4.013, 6.951, 1.229], [-10.033, 3.476, 1.229], [0.0, 6.951, 1.229], [-6.02, 3.476, 1.229], [-8.027, 6.951, 1.229], [0.0, 4.634, 2.048], [-2.007, 1.158, 2.048], [-8.027, 4.634, 2.048], [-10.033, 1.158, 2.048], [-4.013, 4.634, 2.048], [-6.02, 1.158, 2.048], [0.0, 4.634, 4.506], [-2.007, 1.158, 4.506], [-8.027, 4.634, 4.506], [-10.033, 1.158, 4.506], [-4.013, 4.634, 4.506], [-6.02, 1.158, 4.506], [-10.033, 5.793, 5.325], [0.0, 2.317, 5.325], [-6.02, 5.793, 5.325], [-8.027, 2.317, 5.325], [-2.007, 5.793, 5.325], [-4.013, 2.317, 5.325], [-2.014, 5.881, 7.768], [-4.04, 2.299, 7.774], [-5.966, 5.781, 7.868], [-10.004, 5.78, 7.803], [-8.036, 2.297, 7.816], [0.028, 2.297, 7.772], [-2.024, 3.511, 8.452], [-7.988, 6.916, 8.687], [-10.058, 3.466, 8.682], [-12.023, -0.007, 8.674], [-6.012, 3.431, 8.696], [-3.994, 0.061, 8.832], [-3.31, 3.45, 10.624], [-6.118, 2.346, 10.936], [-10.649, 3.234, 11.059], [-2.518, 5.709, 10.974], [-7.763, 6.673, 11.108], [-10.123, 5.676, 11.44], [-0.284, 6.992, 11.119], [-3.76, 0.775, 11.345], [-1.034, 2.457, 11.035], [-6.146, 4.696, 11.657], [-8.522, 2.038, 11.624], [-8.422, 4.319, 12.636], [-5.925, 7.344, 12.762], [-4.073, 5.33, 13.131], [-10.962, 1.646, 13.047], [-3.594, 2.853, 13.009], [-1.216, 5.75, 13.183], [-11.233, 4.138, 13.637], [-6.155, 2.829, 13.719], [-8.949, 6.915, 13.588], [-1.519, 1.368, 13.437], [-11.524, 6.766, 14.601], [-4.194, 0.97, 14.451], [-6.686, 5.536, 14.424], [-1.939, 3.906, 14.559], [-9.073, 2.556, 14.526], [-9.324, 5.043, 15.372], [-4.512, 3.628, 15.552], [-7.061, 7.897, 15.414], [-2.188, 6.419, 15.549], [0.214, 2.287, 15.57], [-2.349, 1.914, 16.244], [0.078, 4.724, 16.27], [-7.159, 3.436, 16.21], [-4.707, 6.032, 16.216], [-9.564, 7.516, 16.258], [-5.077, 1.664, 17.037], [-2.57, 4.47, 17.16], [-9.854, 3.1, 17.111], [-7.387, 5.944, 17.096], [-0.231, 7.245, 17.169], [-2.942, 7.018, 18.042], [-0.496, 2.84, 18.059], [-7.734, 1.516, 17.997], [-5.288, 4.226, 18.029], [-10.076, 5.63, 18.03], [-0.63, 5.319, 18.929], [-10.359, 1.141, 18.876], [-5.524, 6.706, 18.872], [-3.157, 2.516, 18.845], [-7.95, 3.957, 18.788], [-0.948, 7.764, 19.755], [-10.546, 3.607, 19.736], [-5.764, 2.217, 19.695], [-3.269, 4.967, 19.737], [-8.103, 6.417, 19.725], [-3.616, 7.512, 20.638], [-1.257, 3.369, 20.665], [-8.464, 1.982, 20.633], [-6.005, 4.814, 20.62], [-10.752, 6.131, 20.681], [-1.386, 5.933, 21.602], [-11.165, 1.708, 21.518], [-6.272, 7.377, 21.564], [-3.973, 3.057, 21.514], [-8.569, 4.467, 21.486]]}, "structure_relaxed_in_r2scan": {"lattice_angstrom": [[0.0, 6.951, 0.0], [-12.04, 0.0, 0.0], [-1.964, -1.606, 37.788]], "species": ["V", "V", "V", "V", "V", "Pd", "Pd", "Pd", "Pd", "Pd", "Ge", "Pd", "Pd", "Pd", "Pd", "Ge", "Ge", "Ge", "Pd", "Pd", "Ge", "Ge", "Pd", "Pd", "Pd", "Ge", "Ge", "Ge", "Pd", "Pd", "Ge", "Pd", "Ge", "Ge", "Ge", "Ge", "Ge", "Ge", "Ge", "Ge", "Ge", "Ge", "Ge", "Ge", "Ge", "Ge", "Ge", "Ge", "Ge", "Ge", "Ge", "Ge", "Ge", "Ge", "Ge", "Ge", "Ge", "Ge", "Ge", "Ge", "Ge", "Ge", "Ge", "Ge", "Ge", "Ge", "Ge", "Ge", "Ge", "Ge", "Ge", "Ge", "Ge", "Ge", "Ge", "Ge", "Ge", "Ge", "Ge", "Ge", "Ge", "Ge", "Ge", "Ge", "Ge", "Ge", "Ge", "Ge", "Ge", "Ge", "Ge", "Ge", "Ge", "Ge", "Ge", "Ge", "Ge", "Ge", "Ge", "Ge", "Ge", "Ge", "Ge", "Ge", "Pd", "Pd", "Pd", "Ge", "Pd", "Ge", "Pd", "Pd", "Ge", "Ge", "Ge", "Pd", "Ge", "Pd", "Ge", "Ge", "Ge", "Pd", "Pd", "Pd", "Pd", "Pd", "Pd", "Pd", "Pd", "Pd", "V", "V", "V", "V", "V", "Pd", "Pd", "Pd", "Pd", "Pd", "Pd", "Pd", "Pd", "Pd", "Pd", "Pd", "Pd", "Pd", "Pd", "Pd", "V", "V", "V", "V", "V", "Pd", "Pd", "Pd", "Pd", "Pd", "Pd", "Pd", "Pd", "Pd", "Pd", "Pd", "Pd", "Pd", "Pd", "Pd"], "cartesian_positions_angstrom": [[-2.16, 0.316, -15.692], [-4.589, 4.599, -15.6], [-11.89, 3.115, -15.595], [-9.489, 5.819, -15.566], [-6.866, 1.868, -15.48], [-12.334, 5.672, -14.545], [-9.351, 1.403, -14.457], [-2.301, 2.674, -14.458], [-4.781, 0.197, -14.384], [-7.529, 4.17, -14.331], [-7.502, -0.252, -14.081], [-5.075, 3.132, -13.662], [-10.351, 3.889, -13.737], [-11.999, 1.426, -13.455], [-3.056, 5.105, -13.505], [-2.244, 0.432, -13.267], [-10.341, -0.641, -13.223], [-0.781, 3.928, -12.844], [-7.205, 1.753, -12.449], [-6.178, 5.944, -12.146], [-4.823, 1.375, -11.98], [-9.597, 2.139, -12.002], [-13.074, 5.136, -10.598], [-9.346, 4.578, -11.123], [-2.563, 2.793, -11.184], [-4.333, 4.435, -11.457], [-1.096, 0.738, -10.882], [-6.951, 3.769, -11.024], [-11.631, 2.824, -10.908], [-10.802, 0.046, -10.981], [-8.187, -0.118, -10.878], [-3.4, -0.257, -11.038], [-11.989, 6.952, -8.561], [-7.967, 7.01, -8.468], [-2.081, 3.465, -8.761], [-3.939, -0.016, -8.644], [-10.072, 3.593, -8.851], [-6.068, 3.514, -8.643], [-5.933, 1.187, -7.805], [-12.082, 4.591, -7.836], [-1.985, 1.186, -7.767], [-9.993, 1.29, -7.822], [-4.036, 4.638, -7.798], [-8.078, 4.648, -7.771], [-6.02, 1.158, -5.325], [-8.027, 4.634, -5.325], [-2.007, 1.158, -5.325], [-4.013, 4.634, -5.325], [-10.033, 1.158, -5.325], [0.0, 4.634, -5.325], [-4.013, 2.317, -4.506], [-6.02, 5.793, -4.506], [0.0, 2.317, -4.506], [-2.007, 5.793, -4.506], [-8.027, 2.317, -4.506], [-10.033, 5.793, -4.506], [-4.013, 2.317, -2.048], [-6.02, 5.793, -2.048], [0.0, 2.317, -2.048], [-2.007, 5.793, -2.048], [-8.027, 2.317, -2.048], [-10.033, 5.793, -2.048], [-2.007, 3.476, -1.229], [-4.013, 6.951, -1.229], [-10.033, 3.476, -1.229], [0.0, 6.951, -1.229], [-6.02, 3.476, -1.229], [-8.027, 6.951, -1.229], [-2.007, 3.476, 1.229], [-4.013, 6.951, 1.229], [-10.033, 3.476, 1.229], [0.0, 6.951, 1.229], [-6.02, 3.476, 1.229], [-8.027, 6.951, 1.229], [0.0, 4.634, 2.048], [-2.007, 1.158, 2.048], [-8.027, 4.634, 2.048], [-10.033, 1.158, 2.048], [-4.013, 4.634, 2.048], [-6.02, 1.158, 2.048], [0.0, 4.634, 4.506], [-2.007, 1.158, 4.506], [-8.027, 4.634, 4.506], [-10.033, 1.158, 4.506], [-4.013, 4.634, 4.506], [-6.02, 1.158, 4.506], [-10.033, 5.793, 5.325], [0.0, 2.317, 5.325], [-6.02, 5.793, 5.325], [-8.027, 2.317, 5.325], [-2.007, 5.793, 5.325], [-4.013, 2.317, 5.325], [-2.029, 5.832, 7.787], [-4.022, 2.264, 7.811], [-6.003, 5.726, 7.828], [-10.009, 5.755, 7.773], [-8.034, 2.276, 7.804], [0.053, 2.261, 7.761], [-1.972, 3.455, 8.462], [-8.021, 6.889, 8.633], [-10.048, 3.439, 8.652], [-12.02, -0.066, 8.63], [-6.014, 3.387, 8.68], [-4.037, -0.038, 8.74], [-3.001, 2.695, 10.611], [-5.966, 2.58, 11.001], [-10.562, 3.364, 11.062], [-2.747, 5.224, 10.976], [-7.705, 6.824, 11.071], [-9.945, 5.796, 11.384], [-0.287, 6.259, 11.01], [-4.538, -0.029, 11.178], [-0.647, 1.841, 10.911], [-5.984, 4.906, 11.757], [-8.436, 2.177, 11.503], [-8.309, 4.399, 12.594], [-6.184, 7.558, 12.988], [-4.008, 5.319, 13.515], [-10.948, 1.823, 13.066], [-3.549, 2.912, 12.978], [-1.398, 5.856, 13.156], [-11.123, 4.321, 13.625], [-6.058, 3.008, 13.757], [-8.978, 6.967, 13.552], [-1.534, 1.43, 13.348], [-11.58, 6.871, 14.542], [-4.181, 1.063, 14.46], [-6.752, 5.601, 14.505], [-1.803, 3.92, 14.556], [-9.035, 2.638, 14.495], [-9.312, 5.105, 15.414], [-4.402, 3.626, 15.61], [-7.07, 7.99, 15.448], [-2.196, 6.459, 15.51], [0.242, 2.366, 15.512], [-2.338, 1.969, 16.242], [0.14, 4.804, 16.24], [-7.148, 3.488, 16.24], [-4.683, 6.065, 16.214], [-9.571, 7.561, 16.21], [-5.114, 1.658, 17.064], [-2.498, 4.534, 17.18], [-9.839, 3.149, 17.094], [-7.357, 5.99, 17.153], [-0.228, 7.287, 17.168], [-2.948, 7.074, 18.023], [-0.463, 2.893, 18.024], [-7.787, 1.564, 18.005], [-5.256, 4.253, 18.016], [-10.065, 5.696, 18.016], [-0.627, 5.373, 18.939], [-10.391, 1.207, 18.876], [-5.524, 6.765, 18.875], [-3.166, 2.582, 18.835], [-7.965, 4.028, 18.828], [-0.969, 7.833, 19.742], [-10.555, 3.691, 19.733], [-5.817, 2.287, 19.702], [-3.304, 5.052, 19.737], [-8.135, 6.494, 19.756], [-3.67, 7.6, 20.6], [-1.304, 3.431, 20.607], [-8.486, 2.073, 20.643], [-6.034, 4.906, 20.602], [-10.784, 6.236, 20.654], [-1.418, 5.994, 21.571], [-11.183, 1.794, 21.5], [-6.309, 7.438, 21.572], [-4.028, 3.133, 21.5], [-8.601, 4.555, 21.516]]}}, {"contact_face": "(112)", "contact_strains_percent": [-2.2, -2.8], "area_angstrom2": 97.6, "formula": "Ge111Pd75V21", "electron_barrier_eV": 0.72, "hole_barrier_eV": -0.07, "interface_energy_J_per_m2": -0.09, "rough_electron_barriers_at_the_semiconductors_upper_and_lower_faces_from_the_field_in_its_middle_eV": [0.64, 0.8], "depth_of_the_deepest_atom_whose_bonding_differs_from_the_bulks_angstrom": 4.0, "k_mesh": [4, 4, 1], "largest_force_eV_per_angstrom": 0.058, "relaxation_settled": true, "thickest_mixed_layer_angstrom": 3.1, "contact_atoms": 96, "contact_atoms_over_3.6_angstrom_from_the_semiconductors": 34, "structure_from_the_learned_potential": {"lattice_angstrom": [[-2.007, 10.427, 0.0], [-8.027, -6.951, 0.0], [0.897, 2.17, 38.497]], "species": ["V", "V", "V", "V", "Pd", "Pd", "Pd", "Pd", "Pd", "Pd", "Pd", "Pd", "Pd", "Pd", "Pd", "Pd", "Ge", "Ge", "V", "Ge", "Ge", "Ge", "Ge", "Pd", "Pd", "V", "Pd", "Pd", "Pd", "Pd", "Pd", "Pd", "Ge", "Ge", "Ge", "Pd", "Ge", "Ge", "Ge", "Pd", "Pd", "Pd", "Pd", "Pd", "Ge", "Ge", "Ge", "Ge", "Ge", "Ge", "Ge", "Ge", "Ge", "Ge", "Ge", "Ge", "Ge", "Ge", "Ge", "Ge", "Ge", "Ge", "Ge", "Ge", "Ge", "Ge", "Ge", "Ge", "Ge", "Ge", "Ge", "Ge", "Ge", "Ge", "Ge", "Ge", "Ge", "Ge", "Ge", "Ge", "Ge", "Ge", "Ge", "Ge", "Ge", "Ge", "Ge", "Ge", "Ge", "Ge", "Ge", "Ge", "Ge", "Ge", "Ge", "Ge", "Ge", "Ge", "Ge", "Ge", "Ge", "Ge", "Ge", "Ge", "Ge", "Ge", "Ge", "Ge", "Ge", "Ge", "Ge", "Ge", "Ge", "Ge", "Ge", "Ge", "Ge", "Ge", "Ge", "Ge", "Ge", "Ge", "Ge", "Ge", "Ge", "Ge", "Ge", "Ge", "Ge", "Ge", "Pd", "Pd", "Pd", "Ge", "Pd", "Ge", "Pd", "Ge", "Pd", "Ge", "Ge", "Pd", "Ge", "Pd", "Pd", "Pd", "Pd", "Ge", "Ge", "Ge", "Pd", "V", "Ge", "Ge", "Pd", "V", "Ge", "V", "Ge", "Pd", "Pd", "Pd", "Pd", "Pd", "Pd", "Pd", "Pd", "Pd", "Pd", "Pd", "Pd", "V", "V", "V", "V", "V", "V", "V", "V", "Pd", "Pd", "Pd", "Pd", "Pd", "Pd", "Pd", "Pd", "Pd", "Pd", "Pd", "Pd", "V", "V", "V", "V", "Pd", "Pd", "Pd", "Pd", "Pd", "Pd", "Pd", "Pd", "Pd", "Pd", "Pd", "Pd"], "cartesian_positions_angstrom": [[-7.664, 4.039, -16.226], [-6.734, -1.187, -16.037], [-3.151, 4.917, -16.151], [-2.164, -0.231, -15.984], [-3.666, 7.505, -16.052], [-2.725, 2.296, -15.998], [-9.154, -0.254, -16.081], [-9.703, 2.418, -16.041], [-5.705, 5.774, -15.989], [-8.193, -5.468, -16.02], [-8.734, -2.845, -16.037], [-5.177, 3.25, -16.003], [-4.129, -2.011, -16.007], [-6.186, -3.738, -16.048], [-4.709, 0.569, -15.958], [-7.22, 1.536, -15.944], [-4.342, 6.095, -13.919], [-5.231, -1.084, -13.94], [-7.55, -0.055, -13.958], [-8.383, 5.058, -13.982], [-2.011, 8.104, -13.983], [-1.49, 2.79, -13.88], [-5.664, 2.067, -13.804], [-1.794, 5.487, -13.712], [-2.446, -1.722, -13.705], [-4.665, -3.522, -13.625], [-7.323, -2.881, -13.675], [-3.351, 0.916, -13.512], [-0.572, 0.403, -13.488], [-3.846, 3.694, -13.547], [-8.063, 2.576, -13.384], [-5.655, 0.33, -11.896], [-7.738, -1.34, -11.671], [-6.626, 5.332, -11.698], [-4.542, -1.957, -11.525], [-1.674, 7.372, -11.599], [-1.459, -1.033, -11.48], [-2.986, 5.151, -11.478], [-8.438, -4.881, -11.369], [-4.509, 7.063, -11.273], [-5.786, 3.117, -11.262], [-2.746, 2.794, -11.022], [-6.462, -3.44, -11.084], [-9.292, 3.373, -10.978], [-3.401, 0.425, -10.791], [-7.576, 1.475, -10.81], [-4.066, 6.938, -8.787], [-5.961, 3.466, -8.761], [-2.078, 3.426, -8.709], [-6.066, -3.502, -8.672], [-8.039, 0.072, -8.654], [-9.953, 3.465, -8.61], [-3.958, -0.003, -8.432], [-8.069, -2.323, -7.862], [-4.019, 4.648, -7.814], [-7.956, 4.617, -7.796], [-2.066, 8.098, -7.8], [-4.038, -2.368, -7.795], [-1.925, 1.164, -7.738], [-5.998, 1.196, -7.761], [-8.027, -2.317, -5.325], [-2.007, 8.11, -5.325], [-6.02, 1.158, -5.325], [-8.027, 4.634, -5.325], [-2.007, 1.158, -5.325], [-4.013, 4.634, -5.325], [-4.013, -2.317, -5.325], [-6.02, -1.158, -4.506], [-8.027, 2.317, -4.506], [-4.013, 2.317, -4.506], [-6.02, 5.793, -4.506], [-8.027, -4.634, -4.506], [-2.007, 5.793, -4.506], [-2.007, -1.158, -4.506], [-6.02, -1.158, -2.048], [-8.027, 2.317, -2.048], [-4.013, 2.317, -2.048], [-6.02, 5.793, -2.048], [-8.027, -4.634, -2.048], [-2.007, 5.793, -2.048], [-2.007, -1.158, -2.048], [-4.013, 0.0, -1.229], [-6.02, 3.476, -1.229], [-2.007, 3.476, -1.229], [-4.013, 6.951, -1.229], [-6.02, -3.476, -1.229], [-8.027, 0.0, -1.229], [-2.007, 10.427, -1.229], [-4.013, 0.0, 1.229], [-6.02, 3.476, 1.229], [-2.007, 3.476, 1.229], [-4.013, 6.951, 1.229], [-6.02, -3.476, 1.229], [-8.027, 0.0, 1.229], [0.0, 0.0, 1.229], [-2.007, 1.158, 2.048], [-4.013, 4.634, 2.048], [-8.027, -2.317, 2.048], [-2.007, 8.11, 2.048], [-4.013, -2.317, 2.048], [-6.02, 1.158, 2.048], [-8.027, 4.634, 2.048], [-2.007, 1.158, 4.506], [-4.013, 4.634, 4.506], [-8.027, -2.317, 4.506], [-2.007, 8.11, 4.506], [-4.013, -2.317, 4.506], [-6.02, 1.158, 4.506], [-8.027, 4.634, 4.506], [-8.027, -4.634, 5.325], [-2.007, 5.793, 5.325], [-6.02, -1.158, 5.325], [-8.027, 2.317, 5.325], [-2.007, -1.158, 5.325], [-4.013, 2.317, 5.325], [-6.02, 5.793, 5.325], [-8.019, -4.646, 7.74], [-8.006, 2.338, 7.777], [-6.014, 5.799, 7.779], [-2.044, -1.118, 7.831], [-2.021, 5.837, 7.823], [-4.043, 2.31, 7.849], [-5.896, -1.166, 7.852], [-1.99, 3.474, 8.586], [-7.962, -0.018, 8.578], [-8.023, -6.943, 8.606], [-6.031, -3.553, 8.666], [-4.041, 6.976, 8.666], [-6.041, 3.533, 8.711], [-3.965, 0.073, 8.92], [-6.978, -1.814, 10.412], [-2.757, 2.103, 10.631], [-1.838, 4.96, 10.717], [-4.196, 4.223, 10.991], [-7.828, -6.439, 10.983], [-7.276, 3.801, 10.988], [-4.057, 6.79, 11.091], [-7.802, 0.381, 11.116], [-5.938, -4.222, 11.137], [-2.127, 8.437, 11.203], [-4.287, -2.379, 11.206], [-2.333, -0.752, 11.253], [-8.489, -3.94, 11.273], [-5.014, 0.125, 11.296], [-6.698, 2.044, 12.795], [-8.106, -2.12, 13.108], [-2.271, 3.144, 13.273], [-2.691, 5.703, 13.316], [-1.699, 0.434, 13.393], [-4.184, 1.416, 13.346], [-7.118, 4.722, 13.401], [-8.984, 0.57, 13.435], [-4.803, 4.02, 13.481], [-9.114, 3.066, 13.443], [-4.004, -1.435, 13.486], [-7.783, -4.915, 13.529], [-6.375, -0.408, 13.504], [-3.274, 8.272, 13.528], [-5.699, -3.286, 13.57], [-4.2, 5.388, 15.512], [-5.728, 1.077, 15.476], [-3.23, 0.168, 15.606], [-7.259, -3.288, 15.615], [-7.754, -0.732, 15.613], [-8.23, 1.91, 15.633], [-3.742, 2.816, 15.628], [-1.201, 1.942, 15.66], [-8.744, 4.49, 15.688], [-2.748, -2.405, 15.688], [-2.196, 7.1, 15.69], [-6.706, 6.234, 15.703], [-0.723, -0.74, 15.639], [-1.706, 4.502, 15.723], [-6.266, 3.64, 15.797], [-5.224, -1.583, 15.84], [-7.82, -4.767, 17.892], [-8.798, 0.463, 17.906], [-4.29, 1.33, 17.889], [-5.278, 6.541, 17.893], [-4.769, 3.956, 17.86], [-3.771, -1.258, 17.904], [-9.282, 3.063, 17.918], [-8.286, -2.152, 17.888], [-2.779, 5.679, 17.933], [-1.78, 0.473, 17.949], [-7.286, 4.808, 17.968], [-6.284, -0.388, 17.906], [-2.281, 3.051, 17.95], [-3.279, 8.266, 17.946], [-6.761, 2.18, 17.93], [-5.787, -3.03, 17.95], [-7.761, 3.358, 20.203], [-6.76, -1.842, 20.204], [-2.239, -0.989, 20.208], [-3.258, 4.206, 20.205], [-2.756, 1.635, 20.265], [-3.76, 6.831, 20.228], [-7.277, 0.734, 20.185], [-6.272, -4.447, 20.21], [-0.75, 3.372, 20.195], [-1.752, 8.575, 20.166], [-5.268, 2.502, 20.208], [-4.248, -2.712, 20.17], [-0.247, 0.743, 20.188], [-1.252, 5.94, 20.184], [-4.74, -0.127, 20.168], [-5.738, 5.071, 20.172]]}, "structure_relaxed_in_r2scan": {"lattice_angstrom": [[-2.007, 10.427, 0.0], [-8.027, -6.951, 0.0], [0.89, 2.182, 38.456]], "species": ["V", "V", "V", "V", "Pd", "Pd", "Pd", "Pd", "Pd", "Pd", "Pd", "Pd", "Pd", "Pd", "Pd", "Pd", "Ge", "Ge", "V", "Ge", "Ge", "Ge", "Ge", "Pd", "Pd", "V", "Pd", "Pd", "Pd", "Pd", "Pd", "Pd", "Ge", "Ge", "Ge", "Pd", "Ge", "Ge", "Ge", "Pd", "Pd", "Pd", "Pd", "Pd", "Ge", "Ge", "Ge", "Ge", "Ge", "Ge", "Ge", "Ge", "Ge", "Ge", "Ge", "Ge", "Ge", "Ge", "Ge", "Ge", "Ge", "Ge", "Ge", "Ge", "Ge", "Ge", "Ge", "Ge", "Ge", "Ge", "Ge", "Ge", "Ge", "Ge", "Ge", "Ge", "Ge", "Ge", "Ge", "Ge", "Ge", "Ge", "Ge", "Ge", "Ge", "Ge", "Ge", "Ge", "Ge", "Ge", "Ge", "Ge", "Ge", "Ge", "Ge", "Ge", "Ge", "Ge", "Ge", "Ge", "Ge", "Ge", "Ge", "Ge", "Ge", "Ge", "Ge", "Ge", "Ge", "Ge", "Ge", "Ge", "Ge", "Ge", "Ge", "Ge", "Ge", "Ge", "Ge", "Ge", "Ge", "Ge", "Ge", "Ge", "Ge", "Ge", "Ge", "Ge", "Ge", "Ge", "Pd", "Pd", "Pd", "Ge", "Pd", "Ge", "Pd", "Ge", "Pd", "Ge", "Ge", "Pd", "Ge", "Pd", "Pd", "Pd", "Pd", "Ge", "Ge", "Ge", "Pd", "V", "Ge", "Ge", "Pd", "V", "Ge", "V", "Ge", "Pd", "Pd", "Pd", "Pd", "Pd", "Pd", "Pd", "Pd", "Pd", "Pd", "Pd", "Pd", "V", "V", "V", "V", "V", "V", "V", "V", "Pd", "Pd", "Pd", "Pd", "Pd", "Pd", "Pd", "Pd", "Pd", "Pd", "Pd", "Pd", "V", "V", "V", "V", "Pd", "Pd", "Pd", "Pd", "Pd", "Pd", "Pd", "Pd", "Pd", "Pd", "Pd", "Pd"], "cartesian_positions_angstrom": [[-7.705, 4.034, -16.159], [-6.767, -1.185, -16.004], [-3.162, 4.908, -16.122], [-2.191, -0.258, -16.013], [-3.696, 7.488, -16.09], [-2.733, 2.257, -15.986], [-9.171, -0.264, -16.066], [-9.754, 2.394, -15.988], [-5.707, 5.749, -15.948], [-8.192, -5.485, -16.024], [-8.737, -2.861, -16.002], [-5.185, 3.219, -15.995], [-4.159, -2.034, -15.968], [-6.188, -3.764, -16.026], [-4.742, 0.548, -15.903], [-7.257, 1.538, -15.937], [-4.307, 6.102, -13.925], [-5.192, -1.145, -13.883], [-7.492, -0.086, -13.963], [-8.371, 5.09, -13.908], [-1.905, 8.05, -13.933], [-1.495, 2.776, -13.859], [-5.639, 2.024, -13.839], [-1.797, 5.469, -13.681], [-2.352, -1.764, -13.755], [-4.635, -3.555, -13.529], [-7.336, -2.887, -13.674], [-3.317, 0.88, -13.506], [-0.529, 0.412, -13.493], [-3.869, 3.68, -13.551], [-8.003, 2.586, -13.331], [-5.626, 0.375, -11.901], [-7.672, -1.36, -11.674], [-6.522, 5.336, -11.58], [-4.565, -1.929, -11.454], [-1.607, 7.29, -11.52], [-1.543, -0.961, -11.5], [-3.036, 5.157, -11.448], [-8.443, -4.931, -11.318], [-4.491, 7.121, -11.266], [-5.713, 3.12, -11.191], [-2.734, 2.821, -11.031], [-6.451, -3.502, -11.108], [-9.34, 3.3, -10.968], [-3.443, 0.486, -10.721], [-7.553, 1.508, -10.807], [-4.074, 6.972, -8.78], [-5.986, 3.488, -8.728], [-2.098, 3.435, -8.702], [-6.065, -3.489, -8.684], [-8.081, 0.051, -8.654], [-9.983, 3.47, -8.604], [-3.986, 0.014, -8.39], [-8.077, -2.334, -7.874], [-4.028, 4.672, -7.816], [-7.981, 4.633, -7.798], [-2.078, 8.109, -7.795], [-4.05, -2.36, -7.798], [-1.936, 1.175, -7.732], [-6.032, 1.199, -7.774], [-8.027, -2.317, -5.325], [-2.007, 8.11, -5.325], [-6.02, 1.158, -5.325], [-8.027, 4.634, -5.325], [-2.007, 1.158, -5.325], [-4.013, 4.634, -5.325], [-4.013, -2.317, -5.325], [-6.02, -1.158, -4.506], [-8.027, 2.317, -4.506], [-4.013, 2.317, -4.506], [-6.02, 5.793, -4.506], [-8.027, -4.634, -4.506], [-2.007, 5.793, -4.506], [-2.007, -1.158, -4.506], [-6.02, -1.158, -2.048], [-8.027, 2.317, -2.048], [-4.013, 2.317, -2.048], [-6.02, 5.793, -2.048], [-8.027, -4.634, -2.048], [-2.007, 5.793, -2.048], [-2.007, -1.158, -2.048], [-4.013, 0.0, -1.229], [-6.02, 3.476, -1.229], [-2.007, 3.476, -1.229], [-4.013, 6.951, -1.229], [-6.02, -3.476, -1.229], [-8.027, 0.0, -1.229], [-2.007, 10.427, -1.229], [-4.013, 0.0, 1.229], [-6.02, 3.476, 1.229], [-2.007, 3.476, 1.229], [-4.013, 6.951, 1.229], [-6.02, -3.476, 1.229], [-8.027, 0.0, 1.229], [0.0, 0.0, 1.229], [-2.007, 1.158, 2.048], [-4.013, 4.634, 2.048], [-8.027, -2.317, 2.048], [-2.007, 8.11, 2.048], [-4.013, -2.317, 2.048], [-6.02, 1.158, 2.048], [-8.027, 4.634, 2.048], [-2.007, 1.158, 4.506], [-4.013, 4.634, 4.506], [-8.027, -2.317, 4.506], [-2.007, 8.11, 4.506], [-4.013, -2.317, 4.506], [-6.02, 1.158, 4.506], [-8.027, 4.634, 4.506], [-8.027, -4.634, 5.325], [-2.007, 5.793, 5.325], [-6.02, -1.158, 5.325], [-8.027, 2.317, 5.325], [-2.007, -1.158, 5.325], [-4.013, 2.317, 5.325], [-6.02, 5.793, 5.325], [-7.99, -4.635, 7.746], [-7.99, 2.38, 7.781], [-6.001, 5.837, 7.79], [-2.031, -1.103, 7.826], [-2.001, 5.863, 7.823], [-4.029, 2.319, 7.84], [-5.886, -1.134, 7.829], [-1.968, 3.477, 8.552], [-7.942, 0.032, 8.571], [-8.01, -6.936, 8.613], [-6.021, -3.492, 8.644], [-4.018, 7.003, 8.664], [-5.992, 3.567, 8.73], [-3.951, 0.072, 8.916], [-7.024, -1.81, 10.457], [-2.766, 2.112, 10.591], [-1.9, 4.95, 10.68], [-4.234, 4.213, 10.961], [-7.853, -6.444, 11.012], [-7.362, 3.796, 10.962], [-4.057, 6.774, 11.12], [-7.823, 0.383, 11.12], [-5.974, -4.215, 11.111], [-2.139, 8.394, 11.177], [-4.272, -2.39, 11.17], [-2.317, -0.741, 11.299], [-8.507, -3.887, 11.241], [-4.982, 0.11, 11.296], [-6.674, 2.073, 12.718], [-8.187, -2.066, 13.078], [-2.277, 3.103, 13.262], [-2.639, 5.704, 13.248], [-1.679, 0.411, 13.44], [-4.195, 1.339, 13.393], [-7.123, 4.75, 13.354], [-8.998, 0.662, 13.444], [-4.846, 3.935, 13.41], [-9.101, 3.12, 13.465], [-3.983, -1.496, 13.454], [-7.789, -4.845, 13.473], [-6.388, -0.404, 13.477], [-3.252, 8.251, 13.54], [-5.712, -3.279, 13.599], [-4.179, 5.372, 15.326], [-5.747, 1.08, 15.48], [-3.246, 0.141, 15.585], [-7.267, -3.312, 15.604], [-7.753, -0.742, 15.581], [-8.252, 1.892, 15.661], [-3.746, 2.809, 15.619], [-1.21, 1.909, 15.631], [-8.744, 4.478, 15.655], [-2.745, -2.439, 15.658], [-2.202, 7.06, 15.691], [-6.688, 6.198, 15.719], [-0.726, -0.786, 15.69], [-1.712, 4.486, 15.684], [-6.292, 3.616, 15.752], [-5.258, -1.607, 15.79], [-7.822, -4.773, 17.872], [-8.796, 0.452, 17.902], [-4.288, 1.313, 17.88], [-5.27, 6.533, 17.89], [-4.783, 3.975, 17.799], [-3.776, -1.273, 17.868], [-9.278, 3.053, 17.927], [-8.29, -2.157, 17.874], [-2.793, 5.661, 17.912], [-1.784, 0.458, 17.936], [-7.301, 4.794, 17.955], [-6.287, -0.398, 17.888], [-2.291, 3.052, 17.929], [-3.283, 8.259, 17.938], [-6.758, 2.177, 17.929], [-5.789, -3.03, 17.947], [-7.776, 3.361, 20.196], [-6.768, -1.842, 20.2], [-2.255, -0.998, 20.2], [-3.276, 4.19, 20.198], [-2.773, 1.628, 20.257], [-3.773, 6.818, 20.222], [-7.284, 0.713, 20.17], [-6.275, -4.475, 20.208], [-0.757, 3.358, 20.164], [-1.758, 8.551, 20.148], [-5.281, 2.491, 20.192], [-4.258, -2.725, 20.162], [-0.263, 0.74, 20.162], [-1.27, 5.928, 20.176], [-4.74, -0.134, 20.135], [-5.749, 5.069, 20.149]]}}], "notes_on_the_results": {"notes": ["at hole barriers under 0.02 eV the Fermi level is inside r²SCAN's own valence band, whose holes may hold the barrier up", "in all of its cells the two crystals have mixed, so the interface isn't abrupt: the barrier there is that of the mixed layer found, and not of the contact's own crystal and face, and the interface energy includes the heat of that reaction, as far as this thin cell and short search let it go", "the search could add or remove atoms at the chemical potentials given, as if from a reservoir, and the interface energy includes what that gained; had the two crystals been their only source, with pure elements left over, the same cells would give −0.01 J/m², or less if those elements reacted in turn"]}, "run_times": ["structure search with the learned potential PET-MAD, 8 runs (170 to 226 atoms): 737 to 1,223 s each on 16 vCPUs (AMD EPYC, Intel Xeon).", "r²SCAN relaxation in our DFT code, 3 runs (195 to 207 atoms): 361 to 512 s each on 60 vCPUs (AMD EPYC, Intel Xeon).", "r²SCAN single point in our DFT code (195 atoms): 656 s on 60 vCPUs (Intel Xeon).", "r²SCAN single point in our DFT code, 3 runs (170 to 207 atoms): 234 to 451 s each on 60 vCPUs (AMD EPYC).", "r²SCAN relaxation in our DFT code (170 atoms): 1,030 s on 16 vCPUs (Intel Xeon)."]}